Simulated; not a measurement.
{"formula": "Na2FeAtO6", "space_group": "P2_1/c", "property": "Bader charges", "method": {"name": "r²SCAN+U (U = 2.5 eV on Fe), with Bader's analysis of the density", "program": "our DFT code", "known_error": "In our tests on over 100 crystals, our DFT code's and VASP's mean charges of an element differed by 0.01 e in the median, and by about 0.3 e at most, in perchlorates, where our DFT code's match a calculation with all the electrons."}, "notes": ["A Bader charge is not an oxidation state: in a salt it's usually smaller, and in an alloy it also counts how the atoms share the space.", "Our own script averages the atoms' charges, and gives any maximum of the density on a bond between two like atoms of a non-metal or metalloid to those atoms.", "The values leave out spin–orbit coupling.", "The remaining notes are on the crystal's structure and ground state.", "Nearly all the compounds of At from which the hull is built are copies of like elements' compounds, so a missing competing phase is likelier than usual.", "Spin–orbit coupling, left out unless a result names it, is strong in At. In our r²SCAN tests it raised four astatides' formation energies by 0.2 eV per At atom, lowered KAtF₄'s by as much, and narrowed the astatides' gaps by up to 0.9 eV.", "In our tests on oxides, the gap in r²SCAN with a U missed measured ones by 0.5 eV on average, and was about as often too wide as too narrow.", "r²SCAN+U can choose the wrong magnetic order, or give one to a crystal that really has none."], "caution": "The crystal's structure or ground state is in some doubt; see the notes after the results.", "values": {"mean_charges_e": {"Na": 0.89, "Fe": 2.0, "At": 3.28, "O": -1.17}, "mean_basin_volumes_Å3": {"Na": 7.8, "Fe": 7.5, "At": 11.4, "O": 13.7}}, "structure": {"cell": {"a": 5.448, "b": 5.519, "c": 9.468, "beta": 124.92}, "sites": [["Na", "4e", 0.239, 0.0415, 0.7485], ["Fe", "2a", 0, 0, 0], ["At", "2d", 0.5, 0, 0.5], ["O", "4e", 0.1586, 0.2072, 0.4551], ["O", "4e", 0.2504, 0.7052, 0.4538], ["O", "4e", 0.3387, 0.0248, 0.2498]], "relaxed_in": "r²SCAN+U (U = 2.5 eV on Fe)", "starting_structure": "a guess, made by putting other elements into another crystal's structure, with its cell estimated from like compounds, by learned potentials and a fit to DFT's volumes"}, "ground_state": {"method": "r²SCAN+U", "program": "our DFT code", "energy_above_hull_meV_per_atom": 66, "magnetic_order": "antiferromagnetic"}, "notes_on_the_results": {"notes": ["The remaining notes are on the crystal's structure and ground state.", "The ground state's band edges weren't searched for again with spin–orbit coupling, so its gap with that may be too wide."]}, "run_times": {"this_property": ["Our DFT code, r²SCAN+U single point with Bader charges (40 atoms, 90 k-points, spin-polarised): 2.8 min on 16 vCPUs (Intel Xeon)."]}}